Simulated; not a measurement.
{"formula": "Y2MoO6", "space_group": "I4_1/acd", "property": "vacancy", "of": {"defect": "Mo vacancy", "charge": 0}, "method": {"name": "r²SCAN supercell, relaxed in a fixed cell", "program": "dft", "known_error": "In 25 pure metals the vacancy's energy was 0.3 eV from the measured one on average and up to 1.1 eV off, and five vacancies other than O's in compounds with a gap were 0.2 to 1.1 eV too low; no alloy or metallic compound was checked, and of magnetic compounds only two oxides, whose O vacancies were 0.3 and 0.9 eV too high."}, "notes": ["It is in a supercell of 144 atoms that repeats every 10.9 Å.", "In the compound the chemical potential of Mo is at most its element's, and wherever it is lower, the vacancy costs less by as much.", "Only the neutral defect was calculated, though in a crystal with a gap a charged one may cost less.", "The remaining notes are on the crystal's structure and ground state.", "The gap in r²SCAN is typically 20 to 30% too narrow, by our tests."], "caution": "The crystal's structure or ground state is in some doubt; see the notes after the results.", "values": {"formation_energy_with_its_atom_put_in_its_element_eV": 11.03, "the_same_with_no_atom_moved_eV": 17.16, "element_as": "bcc Mo (space group Im-3m)", "change_of_net_moment_muB": 2.0}, "structure": {"origin_choice": 2, "cell": {"a": 5.474, "c": 30.93}, "sites": [["Y", "16d", 0, 0.25, 0.0366], ["Mo", "8a", 0, 0.25, 0.375], ["O", "16e", 0.2424, 0, 0.25], ["O", "32g", 0.1738, 0.0716, 0.8377]], "relaxed_in": "r²SCAN", "starting_structure": "a guess, made by putting other elements into another crystal's structure, and relaxing or resizing it with learned potentials"}, "ground_state": {"method": "r²SCAN", "program": "dft", "energy_above_hull_meV_per_atom": 18, "magnetic_order": "none"}, "notes_on_the_results": {"notes": ["Relaxing moves the nearest atoms: 4 O by 0.06 Å inwards. That counts only the distance from the site, and the whole move is up to 0.83 Å. The distances that shorten by 0.4 Å or more, to under 3.6 Å, are 2 O–O from 2.73 to 1.32 Å, 12 O–Y from 4.12 to 3.43 Å, 8 O–O from 3.59 to 3.05 Å and 4 O–O from 4.29 to 3.46 Å.", "The crystal's gap in r²SCAN is 2.72 eV, and the vacancy leaves 2.0 electrons in it, about 0.5 eV above the valence band, and 2.0 electrons in it, about 0.9 eV above the valence band. Its empty levels lie down to about 0.3 eV under the conduction band, and further filled levels lie up to about 0.2 eV above the valence band.", "A learned potential (PET-OMat) finds the crystal itself ready to distort, which may be its own error, so DFT started from the undistorted crystal. There was no general search for other minima, and one may be lower. Five further starting structures for DFT had a new bond or two between the vacancy's anions, or one anion moved into the empty site. Those gave no clearly lower form. Also relaxed: the same site from a starting structure with an anion in the empty site, 0.88 eV higher (its largest move is O's 2.15 Å and its shortest new contact is O–O at 1.33 Å); the same site from a starting structure with bonded anions, 0.92 eV higher (its largest move is O's 1.16 Å, its shortest new contact is O–O at 1.37 Å and its highest filled level lies about 1.1 eV above the valence band); the same site from a starting structure with bonded anions, 1.05 eV higher (its largest move is O's 2.43 Å, its shortest new contact is O–O at 1.41 Å and its highest filled level lies about 0.6 eV above the valence band).", "The remaining notes are on the crystal's structure and ground state.", "The crystal lies 18 meV per atom above another structure of this formula, a measured one (COD 1533443) in space group C2/c."]}, "run_times": {"this_property": ["Choice of a supercell: 1 s on 16 vCPUs (AMD EPYC).", "The learned potential PET-OMat, relaxations of a supercell with a vacancy (143 atoms, 1 defect position): 5.6 min on 16 vCPUs (AMD EPYC).", "r²SCAN relaxation in a fixed cell, 11 runs (4 k-points): from 59 s (143 atoms, spin-polarised, 5 steps) to 8.1 min (143 atoms, 33 steps) on 16 vCPUs, summing to 36 min.", "r²SCAN single point, 20 runs (143 atoms, spin-polarised): from 34 s (4 k-points) to 4.6 min (12 k-points) on 16 vCPUs, summing to 34 min.", "r²SCAN single point, 2 runs (36 atoms): 52 s (16 k-points) and 84 s (48 k-points) on 4 vCPUs (Intel Xeon).", "Together these used 20 vCPU-hours.", "Its runs, timed or not, include those on the perfect crystal, but not any shared ones behind its element's energy."]}}